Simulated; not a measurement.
{"formula": "BaGaGe", "space_group": "P6_3/mmc", "property": "relaxed structure and formation energy", "method": {"name": "r²SCAN", "program": "dft", "known_error": "On alloys and other crystals with few anions or none in our tests, it missed measured formation enthalpies by 0.05 eV per atom and volumes by 1.5% on average. Its competing phases and elements may have used one too. Put on one zero, their energies agreed within 0.13 meV per atom in nine of ten, but about one magnetic run in fifty ended in another state."}, "notes": ["A learned potential took the relaxation's first steps, and DFT finished it. No distortion of lower symmetry was looked for, except any that an order of spins or orbitals brings, so the crystal may be unstable against one.", "The hull is built from a list of measured and predicted phases of these elements, in the same method. Most of those were relaxed by a learned potential and then loosely by DFT, which in a few left the potential's cell as it was.", "The states at the Fermi level are averaged over about 0.1 eV.", "A label such as Ba1 counts that element's sites, in the structure's order.", "The formation energy is relative to bcc Ba, α-Ga and diamond Ge."], "structure": {"cell": {"a": 4.33, "c": 20.593}, "sites": [["Ba", "2a", 0, 0, 0], ["Ba", "2b", 0, 0, 0.25], ["Ga", "4f", "1/3", "2/3", 0.1351], ["Ge", "4f", "1/3", "2/3", 0.6165]], "relaxed_in": "r²SCAN", "before_relaxation": {"source": "a calculated one from the Materials Project", "space_group": "P6_3/mmc", "cell": {"a": 4.346, "c": 20.589}, "sites": [["Ba", "2a", 0, 0, 0], ["Ba", "2b", 0, 0, 0.25], ["Ga", "4f", "1/3", "2/3", 0.1351], ["Ge", "4f", "1/3", "2/3", 0.6165]]}}, "values": {"formation_energy_eV_per_atom": -0.647, "energy_above_hull_meV_per_atom": 0, "cohesive_energy_eV_per_atom": 3.57, "band_gap_eV": 0.0, "states_at_fermi_level_per_eV_per_atom": 0.45, "unenhanced_sommerfeld_coefficient_mJ_per_K2_per_mol_of_atoms": 1.06, "density_g_per_cm3": 5.55, "volume_Å3_per_atom": 27.87, "magnetic_order": "none", "dimensions_of_bonding": 3, "is_polar": false, "nearest_neighbours_Å": {"Ga–Ge": 2.53, "Ba–Ga": 3.44, "Ba–Ge": 3.47}, "neighbours": {"Ba1": "6 Ge at 3.47 Å, 6 Ga at 3.74 Å and 6 Ba at 4.33 Å", "Ba2": "6 Ga at 3.44 Å and 6 Ge at 3.72 Å", "Ga": "3 Ge at 2.53 Å and 6 Ba (3 at 3.44 and 3 at 3.74 Å)", "Ge": "3 Ga at 2.53 Å and 6 Ba (3 at 3.47 and 3 at 3.72 Å)"}, "lowest_mixture_of_other_formulas": [{"formula": "Ba3Ga4Ge2", "space_group": "C2/m", "share_of_atoms": 0.75, "formation_energy_eV_per_atom": -0.644, "structure_is_from": "Alexandria"}, {"formula": "BaGe2", "space_group": "Pnma", "share_of_atoms": 0.25, "formation_energy_eV_per_atom": -0.631, "structure_is_from": "the Materials Project"}], "energy_above_that_mixture_meV_per_atom": -6}, "notes_on_the_results": {"notes": ["An estimate puts this formula's other structure higher. It rests on a stored DFT result in the DFT code's r²SCAN+rVV10, shifted by a fit to the scale of the DFT code's r²SCAN. Only the shift depends on a structure that a learned potential relaxed. The nearest is in space group P-6m2, and is estimated to lie about 10 meV per atom higher.", "The relaxed crystal is itself among the listed phases, one from the Materials Project, and the Materials Project or the COD lists a sample in its space group.", "No lower state came from starting with parallel or opposed spins."]}, "run_times": {"relaxation_and_ground_state": ["r²SCAN single point, 7 runs (12 atoms): from 12 s (128 k-points, light settings) to 28 s (128 k-points, spin-polarised, light settings) on 4 vCPUs (AMD EPYC), summing to 2.3 min.", "r²SCAN single point, 2 runs (24 atoms, 64 k-points, spin-polarised, light settings): 19 to 20 s each on 16 vCPUs (AMD EPYC).", "r²SCAN relaxation (12 atoms, 162 k-points, 4 steps): 8 s on 16 vCPUs (AMD EPYC).", "r²SCAN single point with band energies (12 atoms, 162 k-points, bands at 90 k-points): 10 s on 16 vCPUs (AMD EPYC).", "Together these used 25 vCPU-minutes."]}}